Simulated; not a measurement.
{"formula": "C28H26N4S4", "space_group": "P-1", "property": "orbital make-up of the electronic states", "method": {"name": "r²SCAN+rVV10, with Löwdin's projections of the states", "program": "our DFT code", "known_error": "In our tests on 61 crystals, our DFT code and VASP agreed within 0.05 eV on a centre and 1 point on a share nine times in ten, but another choice of orbitals often changes a share by 10 to 60% of itself, and typically moves a centre by 0.1 eV, or by 0.3 for an early metal's d and 0.7 for a metal's p."}, "notes": ["Our DFT code projects the states on free atoms' orbitals, made orthogonal by Löwdin's method, and our own script averages over energy, so counts and shares are approximate.", "A shell's centre is the mean energy of the middle 80% of its filled states, over all its element's atoms, and its marks are the means around their 10% and 90% points. Its count includes its share of the bonds, so a formally empty shell has one too.", "What a shell has below the lowest energy that is counted, as in the 2s bands of N, O and F, is left out, so its count can be short.", "Energies are from the valence-band top, and states are counted down to −12 eV. A shell may have gaps between its marks, so its centre is a mean and needn't be a level. Weight in a distant band can pull a mark far out, and the centre too.", "The shares of the highest filled and the lowest empty state are means over any states that are degenerate with them. Those within 0.3 eV can differ, since a flatter band nearby can outweigh that state.", "The rest of the states lies in shells that aren't named, such as most elements' outer s, or in no orbital, as between the atoms."], "caution": "The crystal's structure or ground state is in some doubt; see the notes after the results.", "structure": {"cell": {"a": 5.253, "b": 7.105, "c": 18.061, "alpha": 94.24, "beta": 95.89, "gamma": 111.01}, "sites": [["C", "2i", 0.0266, 0.5033, 0.2642], ["C", "2i", 0.0392, 0.5239, 0.8146], ["C", "2i", 0.1193, 0.0648, 0.9854], ["C", "2i", 0.1781, 0.579, 0.146], ["C", "2i", 0.1891, 0.3377, 0.5171], ["C", "2i", 0.2618, 0.1267, 0.1141], ["C", "2i", 0.2808, 0.1258, 0.6158], ["C", "2i", 0.2949, 0.6472, 0.8542], ["C", "2i", 0.332, 0.171, 0.0414], ["C", "2i", 0.3263, 0.1899, 0.5382], ["C", "2i", 0.4103, 0.9485, 0.7207], ["C", "2i", 0.4423, 0.192, 0.2537], ["C", "2i", 0.4308, 0.9874, 0.6395], ["C", "2i", 0.4645, 0.2259, 0.1735], ["H", "2i", 0.0303, 0.7233, 0.4779], ["H", "2i", 0.0596, 0.0491, 0.6177], ["H", "2i", 0.21, 0.3739, 0.4598], ["H", "2i", 0.1932, 0.8819, 0.7283], ["H", "2i", 0.2243, 0.123, 0.2602], ["H", "2i", 0.2794, 0.4802, 0.5546], ["H", "2i", 0.2502, 0.0545, 0.4969], ["H", "2i", 0.35, 0.2625, 0.6567], ["H", "2i", 0.3521, 0.9421, 0.3678], ["H", "2i", 0.3461, 0.8427, 0.6029], ["H", "2i", 0.452, 0.7401, 0.4633], ["H", "2i", 0.4751, 0.664, 0.7097], ["H", "2i", 0.4971, 0.0926, 0.7574], ["N", "2i", 0.0929, 0.5288, 0.3285], ["N", "2i", 0.3566, 0.6624, 0.1133], ["S", "2i", 0.0717, 0.0479, 0.888], ["S", "2i", 0.335, 0.6556, 0.9522]], "relaxed_in": "r²SCAN+rVV10", "starting_structure": "a measured one from the Crystallography Open Database"}, "values": {"filled_shells": {"C 2p": {"electrons_per_atom": 2.8, "centre_eV": -4.88, "lower_mark_eV": -9.5, "upper_mark_eV": -1.9}, "H 1s": {"electrons_per_atom": 0.7, "centre_eV": -4.46, "lower_mark_eV": -9.5, "upper_mark_eV": -1.8}, "N 2p": {"electrons_per_atom": 3.5, "centre_eV": -3.89, "lower_mark_eV": -5.3, "upper_mark_eV": -2.2}, "S 3p": {"electrons_per_atom": 3.7, "centre_eV": -4.12, "lower_mark_eV": -7.8, "upper_mark_eV": -0.9}}, "shares_within_0.3_eV_of_the_valence_band_top_percent": {"C 2p": 63, "N 2p": 24, "S 3p": 11, "H 1s": 1, "the rest": 2}, "shares_within_0.3_eV_of_the_conduction_band_bottom_percent": {"C 2p": 79, "N 2p": 18, "S 3p": 1, "the rest": 2}, "shares_of_the_highest_filled_state_percent": {"C 2p": 70, "N 2p": 21, "S 3p": 6, "H 1s": 1, "the rest": 2}, "shares_of_the_lowest_empty_state_percent": {"C 2p": 80, "N 2p": 17, "the rest": 2}}, "ground_state": {"method": "r²SCAN+rVV10", "program": "our DFT code", "energy_above_hull_meV_per_atom": 233, "magnetic_order": "none"}, "notes_on_the_results": {"notes": ["The remaining notes are on the crystal's structure and ground state.", "In our tests on crystals of molecules, so narrow a gap in r²SCAN+rVV10 was typically 25 to 40% narrower than HSE06's, which may itself be too narrow."]}, "run_times": {"this_property": ["Our DFT code, r²SCAN+rVV10 single point with density of states (62 atoms, 90 k-points, 432-point k-mesh for the density of states): 3.3 min on 16 vCPUs (AMD EPYC)."]}}